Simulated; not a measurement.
{"formula": "Ba4SrSn5O15", "space_group": "P4/mmm", "property": "infrared spectrum", "method": {"name": "r²SCAN, from the harmonic vibrations at Γ and the Born charges", "program": "dft", "known_error": "In our tests of r²SCAN on 200 measured infrared and Raman lines of 41 crystals, half of the frequencies were within 1.6% and nine in ten within 7%, soft ones worst, but no intensity was compared with a measurement."}, "notes": ["Only a few kinds of bond are examined in naming a mode's motion, so it may also stretch others.", "The lines are at their harmonic, transverse frequencies. Stability away from Γ wasn't calculated. Intensities are areas, averaged over directions and for a mole of the formula as it's written. A relative one has the largest as 100, and is null where symmetry forbids the line. Brackets give the direction of the field that is absorbed. Only the main shares of the kinetic energy are given.", "The values leave out spin–orbit coupling.", "The remaining notes are on the crystal's structure and ground state.", "The gap of an oxide of Zn, Cd, In or tetravalent Sn in r²SCAN is often half the real one."], "caution": "Some of these results are doubtful; see the notes after them.", "values": {"infrared_active_lines": 25, "strongest_line_cm-1": 250, "its_intensity_km_per_mol": 3388, "total_intensity_km_per_mol": 19908, "highest_polar_longitudinal_frequency_cm-1": 796, "lines": [{"frequency_cm-1": 55, "symmetry": "Eu (⊥ c)", "relative_intensity": 2, "raman_active": false, "kinetic_energy": "Sr 44%, Sn 26%, Ba 24%"}, {"frequency_cm-1": 55, "symmetry": "Eg", "relative_intensity": null, "raman_active": true, "kinetic_energy": "Ba 54%, Sn 34%"}, {"frequency_cm-1": 74, "symmetry": "Eu (⊥ c)", "relative_intensity": 8, "raman_active": false, "kinetic_energy": "Sr 43%, Ba 33%"}, {"frequency_cm-1": 91, "symmetry": "Eg", "relative_intensity": null, "raman_active": true, "kinetic_energy": "Ba 85%"}, {"frequency_cm-1": 93, "symmetry": "A1g", "relative_intensity": null, "raman_active": true, "kinetic_energy": "Ba 70%, Sn 19%"}, {"frequency_cm-1": 95, "symmetry": "A2u (∥ c)", "relative_intensity": 0, "raman_active": false, "kinetic_energy": "Ba 46%, Sn 23%, Sr 19%"}, {"frequency_cm-1": 110, "symmetry": "Eu (⊥ c)", "relative_intensity": 14, "raman_active": false, "kinetic_energy": "Ba 39%, Sn 37%, O 22%"}, {"frequency_cm-1": 124, "symmetry": "Eg", "relative_intensity": null, "raman_active": true, "kinetic_energy": "Sn 58%, O 21%, Ba 20%"}, {"frequency_cm-1": 125, "symmetry": "A2u (∥ c)", "relative_intensity": 23, "raman_active": false, "kinetic_energy": "Ba 39%, Sn 25%, O 18%"}, {"frequency_cm-1": 130, "symmetry": "Eu (⊥ c)", "relative_intensity": 4, "raman_active": false, "kinetic_energy": "Sn 65%, Ba 18%, O 17%"}, {"frequency_cm-1": 132, "symmetry": "Eg", "relative_intensity": null, "raman_active": true, "kinetic_energy": "Sn 44%, Ba 40%, O 16%"}, {"frequency_cm-1": 133, "symmetry": "Eu (⊥ c)", "relative_intensity": 19, "raman_active": false, "kinetic_energy": "Ba 50%, Sn 35%, O 15%"}, {"frequency_cm-1": 138, "symmetry": "A1g", "relative_intensity": null, "raman_active": true, "kinetic_energy": "Ba 96%"}, {"frequency_cm-1": 144, "symmetry": "A2u (∥ c)", "relative_intensity": 0, "raman_active": false, "kinetic_energy": "Ba 53%, Sr 40%"}, {"frequency_cm-1": 172, "symmetry": "A2u (∥ c)", "relative_intensity": 0, "raman_active": false, "kinetic_energy": "Sn 59%, Ba 20%"}, {"frequency_cm-1": 176, "symmetry": "A1g", "relative_intensity": null, "raman_active": true, "kinetic_energy": "Sn 64%, Ba 28%"}, {"frequency_cm-1": 201, "symmetry": "Eu (⊥ c)", "relative_intensity": 0, "raman_active": false, "kinetic_energy": "O 97%"}, {"frequency_cm-1": 213, "symmetry": "A2u (∥ c)", "relative_intensity": 0, "raman_active": false, "kinetic_energy": "Sn 78%, O 19%"}, {"frequency_cm-1": 218, "symmetry": "B2u", "relative_intensity": null, "raman_active": false, "kinetic_energy": "O 100%"}, {"frequency_cm-1": 220, "symmetry": "A1g", "relative_intensity": null, "raman_active": true, "kinetic_energy": "Sn 75%, O 22%"}, {"frequency_cm-1": 232, "symmetry": "Eg", "relative_intensity": null, "raman_active": true, "kinetic_energy": "O 90%"}, {"frequency_cm-1": 233, "symmetry": "B1g", "relative_intensity": null, "raman_active": true, "kinetic_energy": "O 100%"}, {"frequency_cm-1": 233, "symmetry": "Eu (⊥ c)", "relative_intensity": 14, "raman_active": false, "kinetic_energy": "O 94%"}, {"frequency_cm-1": 236, "symmetry": "B2u", "relative_intensity": null, "raman_active": false, "kinetic_energy": "O 100%"}, {"frequency_cm-1": 240, "symmetry": "Eu (⊥ c)", "relative_intensity": 36, "raman_active": false, "kinetic_energy": "O 78%, Sn 19%"}, {"frequency_cm-1": 246, "symmetry": "Eg", "relative_intensity": null, "raman_active": true, "kinetic_energy": "O 90%"}, {"frequency_cm-1": 247, "symmetry": "A2u (∥ c)", "relative_intensity": 91, "raman_active": false, "kinetic_energy": "O 70%, Sn 28%"}, {"frequency_cm-1": 250, "symmetry": "Eu (⊥ c)", "relative_intensity": 100, "raman_active": false, "kinetic_energy": "O 87%"}, {"frequency_cm-1": 251, "symmetry": "B1g", "relative_intensity": null, "raman_active": true, "kinetic_energy": "O 100%"}, {"frequency_cm-1": 252, "symmetry": "Eu (⊥ c)", "relative_intensity": 36, "raman_active": false, "kinetic_energy": "O 85%, Sn 15%"}, {"frequency_cm-1": 252, "symmetry": "Eg", "relative_intensity": null, "raman_active": true, "kinetic_energy": "O 84%, Sn 16%"}, {"frequency_cm-1": 257, "symmetry": "Eu (⊥ c)", "relative_intensity": 0, "raman_active": false, "kinetic_energy": "O 85%, Sn 15%"}, {"frequency_cm-1": 257, "symmetry": "Eg", "relative_intensity": null, "raman_active": true, "kinetic_energy": "O 94%"}, {"frequency_cm-1": 258, "symmetry": "B2u", "relative_intensity": null, "raman_active": false, "kinetic_energy": "O 100%"}, {"frequency_cm-1": 397, "symmetry": "A1g", "relative_intensity": null, "raman_active": true, "kinetic_energy": "O 87%"}, {"frequency_cm-1": 397, "symmetry": "A2u (∥ c)", "relative_intensity": 0, "raman_active": false, "kinetic_energy": "O 88%"}, {"frequency_cm-1": 412, "symmetry": "A1g", "relative_intensity": null, "raman_active": true, "kinetic_energy": "O 79%, Sn 21%"}, {"frequency_cm-1": 414, "symmetry": "A2u (∥ c)", "relative_intensity": 0, "raman_active": false, "kinetic_energy": "O 81%, Sn 18%"}, {"frequency_cm-1": 622, "symmetry": "A2u (∥ c)", "relative_intensity": 73, "raman_active": false, "kinetic_energy": "O 95%", "motion": "stretches Sn–O"}, {"frequency_cm-1": 630, "symmetry": "Eu (⊥ c)", "relative_intensity": 100, "raman_active": false, "kinetic_energy": "O 95%", "motion": "stretches Sn–O"}, {"frequency_cm-1": 631, "symmetry": "Eg", "relative_intensity": null, "raman_active": true, "kinetic_energy": "O 95%", "motion": "stretches Sn–O"}, {"frequency_cm-1": 632, "symmetry": "Eu (⊥ c)", "relative_intensity": 7, "raman_active": false, "kinetic_energy": "O 95%", "motion": "stretches Sn–O"}, {"frequency_cm-1": 639, "symmetry": "Eu (⊥ c)", "relative_intensity": 53, "raman_active": false, "kinetic_energy": "O 95%", "motion": "stretches Sn–O"}, {"frequency_cm-1": 640, "symmetry": "Eg", "relative_intensity": null, "raman_active": true, "kinetic_energy": "O 95%", "motion": "stretches Sn–O"}, {"frequency_cm-1": 686, "symmetry": "A1g", "relative_intensity": null, "raman_active": true, "kinetic_energy": "O 98%", "motion": "stretches Sn–O"}, {"frequency_cm-1": 693, "symmetry": "A2u (∥ c)", "relative_intensity": 0, "raman_active": false, "kinetic_energy": "O 96%", "motion": "stretches Sn–O"}, {"frequency_cm-1": 701, "symmetry": "A1g", "relative_intensity": null, "raman_active": true, "kinetic_energy": "O 92%", "motion": "stretches Sn–O"}, {"frequency_cm-1": 783, "symmetry": "A2u (∥ c)", "relative_intensity": 8, "raman_active": false, "kinetic_energy": "O 95%", "motion": "stretches Sn–O"}]}, "structure": {"cell": {"a": 4.117, "c": 20.585}, "sites": [["Ba", "2g", 0, 0, 0.1979], ["Ba", "2g", 0, 0, 0.3994], ["Sr", "1a", 0, 0, 0], ["Sn", "1d", 0.5, 0.5, 0.5], ["Sn", "2h", 0.5, 0.5, 0.098], ["Sn", "2h", 0.5, 0.5, 0.2989], ["O", "1c", 0.5, 0.5, 0], ["O", "2e", 0, 0.5, 0.5], ["O", "2h", 0.5, 0.5, 0.1985], ["O", "2h", 0.5, 0.5, 0.3995], ["O", "4i", 0, 0.5, 0.0963], ["O", "4i", 0, 0.5, 0.2988]], "relaxed_in": "r²SCAN", "starting_structure": "a calculated one from the Materials Project"}, "ground_state": {"method": "r²SCAN", "program": "dft", "energy_above_hull_meV_per_atom": 7, "magnetic_order": "none"}, "notes_on_the_results": {"notes": ["By symmetry, the optical modes are 8A1g + 2B1g + 10Eg, seen in Raman spectra alone; 11A2u + 14Eu, seen in infrared spectra alone; and 3B2u, seen in neither.", "The second strongest line, at 630 cm⁻¹, is 100% as strong as the strongest, so a small error could make them change places.", "The Born charges, as means over directions and each element's atoms, are 2.72 for Ba, 2.62 for Sr, 4.41 for Sn and −2.37 for O. A line's dipole needn't follow from the mean Born charges, since their principal values run from −3.52 to −1.74 for O."]}, "run_times": {"this_property": ["r²SCAN DFPT Γ-point phonons, permittivity and Born charges with their ground state (25 atoms, 50 k-points, further k-points of its own for the field's response): 57 s on 16 vCPUs (AMD EPYC)."]}}